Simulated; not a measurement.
{"step": "Ru(C6H6)(chd)* → Ru(chd)* + C6H6*", "covered_by": "H*, 20 in the cell, or 11.8 a nm²", "abbreviations": {"chd": "1,3-cyclohexadiene, C6H8", "C6H6": "benzene, C6H6"}, "face": "Ru(10-15)", "about": "Part of a network of reactions for the thermal atomic layer deposition of Ru on itself. The slab was cut from the crystal at rev-vdW-DF2's lattice (a = 2.711, c = 4.276 Å), and is 7.2 Å thick, with its lowest 50% of atoms held. It has narrow (0001) terraces, between steps of both close-packed sorts. In rev-vdW-DF2's tests of this slab with Cl, CO and an adatom, a finer k-mesh than the energies' moved an energy of adsorption by up to 0.01 eV (0.6%), a wider cell (where the site was the same) by 0.01 eV (0.6%), and more held layers by 0.13 eV (7.0%), where the percentages are of those energies' mean size.", "method": "Plane-wave PAW DFT in our DFT code. rev-vdW-DF2 made the structures and vibrations, from starts that learned potentials proposed, and r²SCAN+rVV10, optB88-vdW and RPBE are single points on those structures. optB88-vdW is close kin to rev-vdW-DF2, so their agreement shows little. RPBE has no dispersion, so it binds large fragments too weakly, to the slab and to each other. A star marks what is adsorbed. Energies are electronic, with no zero-point energy unless they say so. PET-MAD ran with D3 dispersion. The slab is Ru100, with its lowest 50 atoms held, in a cell of 1.69 nm² by 25 Å, with a dipole correction. Its k-mesh is 2×2 shifted for structures and 2×2 shifted for energies, which are extrapolated from a Gaussian smearing of 0.2 eV. Each energy had a search for lower electronic states. rev-vdW-DF2's also tested for a magnet, and the other methods have spin only where it found one. In a bond or a structure the slab's atoms are marked (s) and the layer's (l), and z is from the slab's highest atom under the layer alone. Atoms count as bonded within 1.22 times the sum of their covalent radii plus 0.1 Å, and hollows of different stacking aren't told apart. Wavenumbers are with the slab held still, so by the reduced mass the stretch of a bond to one of its atoms is too low, by up to about half where that atom is much the lighter. The layer is held still too, so the stretch of a heavy atom's bond to one of its light atoms can be several times too low. The layer's copies are spectators, and whatever the equation names is added to them. Every structure has that same count, which stay whole on the slab but are arranged anew, and its energy is taken against the layer alone, as its own search arranged it, which needn't be the lowest way. What is added can squeeze the spectators into the rest of a small cell, which can cost more than on a wide face at this coverage. Only a metal atom that is added, bare or in a complex, may bond to spectators, and not if one of its ligands is their like. Any other bond to one counts as another species, and so as another step. Whether such a layer would form, or last at a process's temperature, isn't tested here. Each reactant and product is at its lowest found, in a cell of its own with the whole layer. But Ru(C6H6)(chd)* was sought by landing the free molecule, so a lower form may lie behind a barrier. A path may pass through such a form, and the values still count from the given one.", "the_layer_alone_in_rev-vdW-DF2": {"copies_by_their_bonds": {"H to 3 Ru": 10, "H to 2 Ru": 10}}, "search": "The learned potential PET-MAD began 32 scans, tried tops in 112 further arrangements of the spectators, and refined the lowest. DFT tried 3 of its lowest paths, and a lower one may exist. Moves between sites, of the spectators too, are taken to be faster than the step.", "known_errors": ["Against 15 barriers of small molecules on Ru, Rh, Ir and NiAl, derived from measurements (three are those of functionals that match molecular beams, one of them RPBE), the mean absolute error was 0.41 eV (46% of the mean size) in rev-vdW-DF2, 0.50 (55%) in r²SCAN+rVV10, 0.35 (39%) in optB88-vdW and 0.16 (18%) in RPBE. On average rev-vdW-DF2 put the 7 from the gas 0.56 eV (77%) too low, the 5 splittings on the surface 0.29 eV (31%) too low and the 3 recombinations 0.28 eV (22%) too high. In rev-vdW-DF2, 29 differences between them of over 0.2 eV (0.87 on average) were 58% off, and 86% had the right sign. So rev-vdW-DF2 missed our pass mark (0.2 eV and 25%, with differences under 50% off and 85% right in sign). RPBE met it. Trends between faces are barely tested. No measured case had a halogen, a precursor or a large ligand, or was on Mo or a silicide.", "In all 26 whole reactions that were checked against tabulated enthalpies (of metal halides, carbonyls and RuO₄), all four methods put the way from the gaseous precursor to the film too far uphill, by a mean 1.6 to 1.9 eV a molecule (47% to 57% of the mean size). Their spread doesn't show this error, and how it's shared among the steps is unknown.", "That check is of clean faces. Among spectators only two values were checked, water's binding among O on Ru and CO's barrier to burning among O on Rh (with 0.44 of a layer, against the measured 0.5), and the mean absolute error was 0.18 eV (20% of the mean size) in rev-vdW-DF2, 0.33 (37%) in r²SCAN+rVV10, 0.18 (21%) in optB88-vdW and 0.27 (30%) in RPBE. These are too few for a pass.", "A lower arrangement may exist. A fragment that is no step's reactant has seldom had such a start.", "Of 161 random states and tops on covered faces, a search twice as long from another seed found one lower by over 0.1 eV for 29 (18%), by 1.12 eV at most, and only a higher one for 25. It found one for 1 of the 2 that had none.", "In 14 random cases with no spin in the narrower cells, VASP's r²SCAN+rVV10 gave the saddles' heights over their two ends within 0.008 eV of this program's on average (1.0% of their mean size), and 0.04 eV at worst."], "outcome": "The top is a saddle that was converged on DFT's forces, with a negative curvature along its mode. DFT relaxations from its two sides gave the structures before and after it. Those could stop at 0.05 eV/Å, so either may be a shelf and no true minimum.", "top_above_the_reactants_eV": {"covered": {"rev-vdW-DF2": 0.41, "r²SCAN+rVV10": 0.48, "optB88-vdW": 0.35, "RPBE": 0.38, "range": "0.13 eV, 32% of their mean size (0.13 eV without RPBE)"}}, "top_above_the_free_molecule_eV": {"covered": {"rev-vdW-DF2": -2.3, "r²SCAN+rVV10": -2.76, "optB88-vdW": -2.05, "RPBE": 0.68, "range": "3.44 eV, 177% of their mean size (0.71 eV without RPBE)", "signs": "differ, but only by RPBE's"}}, "entrance": "PET-MAD pressed the molecule through the layer onto the slab and lifted it off in several ways, and DFT relaxed only the highest point of the lowest one or two, with the height of its centre held and springs that keep its bonds from stretching far, which can raise it. A point whose layer then moved by over 0.8 Å is passed over, so the easiest way in may be lower. It lay 3.6 Å from the slab, and at -0.51 eV against the free molecule in rev-vdW-DF2. So no clear barrier over the gas was seen, but the potential may hide one further in.", "rates": {"about": "By transition-state theory, at kT/h over the highest in free energy of the top and the two sides, with no tunnelling, diffusion or count of equivalent paths. Where two fragments meet, a constant is per site, and is to be multiplied by both coverages. The adsorbate's atoms vibrate harmonically on a rigid slab, with imaginary modes and those under 50 cm⁻¹ raised to that, which understates the entropy of what is loosely bound. They leave out the layer's own vibrations and the entropy of its arrangements. The products apart have no energy here, so no rise to them is counted.", "°C": [200, 300, 400], "forward": {"rev-vdW-DF2_zero_point_change_to_the_top_eV": -0.04, "rev-vdW-DF2_prefactor_over_the_top_at_300_°C_per_s": "2.0e+13", "log10_rate_constant_per_s": {"rev-vdW-DF2": [9.2, 10.0, 10.5], "r²SCAN+rVV10": [8.4, 9.3, 10.0], "optB88-vdW": [9.9, 10.5, 11.0], "RPBE": [9.6, 10.3, 10.8], "range": [1.5, 1.2, 1.0], "range_without_RPBE": [1.5, 1.2, 1.0]}}, "from_the_gas": {"about": "Of an ideal gas that is trapped at every collision, and then either leaves or takes this step, on 15 sites a nm². It assumes a free way to where the path begins, which may be a ready hole in the layer, so the real chance may be orders of magnitude lower.", "collisions_per_site_and_s_at_10_Pa": [5000.0, 4600.0, 4200.0], "log10_chance_per_collision_if_the_way_in_is_free": {"rev-vdW-DF2": [0.0, 0.0, 0.0], "r²SCAN+rVV10": [0.0, 0.0, 0.0], "optB88-vdW": [0.0, 0.0, 0.0], "RPBE": [-13.0, -11.7, -10.8], "range": [13.0, 11.7, 10.8], "range_without_RPBE": [0.0, 0.0, 0.0]}}}, "in_rev-vdW-DF2": {"apart": {"Ru(C6H6)(chd)*": "Ru to 5 Ru; C to 1 Ru (×7); Ru to a spectator's H"}, "along_the_path": {"before": {"eV_against_the_top_on_the_structures_mesh": -0.42, "parting_Ru1–C26_Å": 2.27, "bonded": "Ru to 5 Ru; C to 1 Ru (×7); Ru to a spectator's H"}, "top": {"eV_against_the_top_on_the_structures_mesh": 0.0, "parting_Ru1–C26_Å": 2.41, "bonded": "Ru to 5 Ru; C to 1 Ru (×6); Ru to a spectator's H"}, "after": {"eV_against_the_top_on_the_structures_mesh": -0.84, "parting_Ru1–C26_Å": 3.61, "bonded": "Ru to 5 Ru; C to 1 Ru (×5); Ru to a spectator's H"}}, "at_the_top": {"bonds_to_the_slab_Å": {"Ru1–Ru(s)": [2.7, 2.79, 2.84, 2.88, 2.97], "C2–Ru(s)": [2.48], "C16–Ru(s)": [2.16], "C18–Ru(s)": [2.19], "C20–Ru(s)": [2.36], "C22–Ru(s)": [2.16], "C24–Ru(s)": [2.31]}, "own_bonds_Å": {"Ru1–C2": 2.18, "Ru1–C4": 2.18, "C2–C4": 1.44, "Ru1–C6": 2.22, "C4–C6": 1.43, "C6–C8": 1.52, "C8–C11": 1.54, "Ru1–C14": 2.29, "C2–C14": 1.42, "C11–C14": 1.52, "C16–C18": 1.44, "C18–C20": 1.45, "C20–C22": 1.42, "C22–C24": 1.43, "Ru1–C26": 2.41, "C16–C26": 1.46, "C24–C26": 1.47}, "bader_charge_e": -0.11, "bader_charges_e": {"Ru1": 0.41, "C2": -0.16, "C4": -0.15, "C6": -0.08, "C8": 0.04, "C11": 0.04, "C14": -0.1, "C16": -0.11, "C18": -0.11, "C20": -0.08, "C22": -0.11, "C24": -0.09, "C26": -0.14}, "work_function_eV": {"the_layer_alone": 5.53, "with_it": 4.14}, "wavenumbers_cm-1": "310i 65 70 85 104 119 130 142 188 199 231 255 268 277 296 339 343 412 454 492 530 536 551 554 574 684 756 767 780 796 813 829 839 865 870 874 876 899 908 922 962 965 982 983 995 1011 1060 1070 1098 1100 1112 1148 1211 1228 1254 1259 1300 1302 1358 1362 1366 1384 1403 1410 1432 1443 1455 2801 2882 2915 2928 2953 2969 3038 3043 3045 3048 3060 3066 3102 3129", "to_the_nearest_spectators_Å": ["Ru1–H(l) 1.71", "H5–H(l) 2.11", "H3–H(l) 2.18"], "structure_Å": "Ru1 0.00 0.00 1.11; C2 1.32 1.24 2.34; H3 2.04 2.02 2.02; C4 1.74 -0.14 2.41; H5 2.78 -0.44 2.18; C6 0.75 -1.03 2.93; H7 0.96 -2.10 2.82; C8 0.01 -0.63 4.19; H9 0.65 -0.85 5.06; H10 -0.89 -1.27 4.31; C11 -0.38 0.87 4.16; H12 0.15 1.42 4.96; H13 -1.45 1.01 4.36; C14 0.02 1.51 2.84; H15 -0.40 2.50 2.63; C16 -2.77 -1.67 1.90; H17 -2.13 -2.45 2.32; C18 -4.18 -1.91 1.77; H19 -4.58 -2.91 1.96; C20 -5.10 -0.80 1.74; H21 -6.17 -1.00 1.79; C22 -4.63 0.53 1.99; H23 -5.32 1.32 2.31; C24 -3.24 0.78 1.79; H25 -2.88 1.80 1.95; C26 -2.26 -0.30 1.91; H27 -1.60 -0.13 2.76; Ru(s) 0.67 0.13 -1.64; Ru(s) -0.62 -2.09 -0.91; Ru(s) -1.91 0.23 -0.90; Ru(s) 2.62 -0.34 -0.02; Ru(s) 1.38 2.02 -0.02; Ru(s) -3.21 -1.97 -0.19; Ru(s) -4.43 0.44 -0.16; H(l) -0.07 -1.67 0.74; H(l) 4.21 -1.08 0.76; H(l) 1.52 3.74 0.77"}}, "notes": ["On the clean face's lowest proposed path DFT found no saddle, as it only falls towards the products, so there is no top to compare.", "In RPBE the reactant lies above the free molecule at this structure, so barriers and rates from that state mean little there."], "doubts": ["Some of these results are doubtful; see the notes after them."], "notes_on_the_results": {"doubts": ["Ru(C6H6)(chd)* has a ring that lies on the surface, and holds its Ru by only one carbon, so it's well on the way to splitting.", "Ru(C6H6)(chd)* on the clean face has a ring that lies on the slab, and holds its Ru by only one carbon, so it's well on the way to splitting.", "In rev-vdW-DF2 2 of 4 starts of Ru(C6H6)(chd)* on the clean face didn't stay as they were. The lowest of those became Ru(chd)* + C6H6*, 0.92 eV below the given state, which may be short-lived."]}, "run_times": ["a search for a fragment's layers with the learned potential PET-MAD (140 atoms): 1,670 s on 16 vCPUs (AMD EPYC).", "anneals by molecular dynamics, and relaxations with a learned potential, and not DFT (120 atoms): 63 s on one shared H100.", "relaxations with a learned potential, and not DFT (120 atoms): 1 s on one shared H100.", "rev-vdW-DF2 relaxation of a slab in our DFT code, 4 runs (120 atoms): 158 to 213 s each on 16 vCPUs (AMD EPYC).", "rev-vdW-DF2 single point on a slab in our DFT code, with a search for lower electronic states, 4 runs (120 to 147 atoms): 68 to 1,087 s each on 16 vCPUs (AMD EPYC, Intel Xeon).", "a search for a fragment's poses with the learned potential PET-MAD (127 atoms): 1,795 s on 16 vCPUs (AMD EPYC).", "a search for a step's saddles with the learned potential PET-MAD, 2 runs (127 to 147 atoms): 1,721 to 3,379 s each on 16 vCPUs (AMD EPYC, Intel Xeon).", "a search for a fragment's poses among spectators with the learned potential PET-MAD (147 atoms): 1,749 s on 16 vCPUs (AMD EPYC).", "rev-vdW-DF2 search for a saddle and its ends in our DFT code, with the learned potential PET-MAD choosing the steps (147 atoms): 12,056 s on 16 vCPUs (Intel Xeon).", "r²SCAN+rVV10 single point on a slab in our DFT code, with a search for lower electronic states, 2 runs (120 to 147 atoms): 395 to 444 s each on 16 vCPUs (AMD EPYC, Intel Xeon).", "optB88-vdW single point on a slab in our DFT code, with a search for lower electronic states, 2 runs (120 to 147 atoms): 85 to 178 s each on 16 vCPUs (AMD EPYC, Intel Xeon).", "RPBE single point on a slab in our DFT code, with a search for lower electronic states, 2 runs (120 to 147 atoms): 60 to 63 s each on 16 vCPUs (AMD EPYC).", "rev-vdW-DF2 force constants of an adsorbate by finite differences in our DFT code, 5 runs (147 atoms): 1,143 to 2,117 s each on 16 vCPUs (AMD EPYC, Intel Xeon)."]}